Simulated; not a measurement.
{"formula": "Zr5NiSb3", "space_group": "P6_3/mcm", "property": "electric field gradients and quadrupole couplings", "method": {"name": "r²SCAN", "program": "our DFT code", "known_error": "In our tests on 74 crystals, 83 quadrupole couplings of various elements lay typically 10% from the measured ones, and within 25% four times in five, though small ones can be far off."}, "notes": ["The gradients are for atoms at rest. Vzz is the tensor's principal value of largest size. A coupling is the size of eQVzz/h, for the isotope's tabulated quadrupole moment Q (Stone, IAEA, INDC(NDS)-0833, 2021). A site's number counts its element's sites in the structure's order.", "Spin–orbit coupling is left out, which can move the gradients at and beside Sb. In our tests it moved some heavy elements' by next to nothing, and Bi's in Bi₂Se₃ by over half.", "The gradient at Ni is less sure than the known error says. In our repeats of gradients over 0.3 × 10²¹ V/m² that passed our other checks, our DFT code's and VASP's sizes differed by over a quarter at 17 of 48 sites of Ni and 12 of 44 of Ir, against 4% of all others."], "caution": "Some of these results are doubtful; see the notes after them.", "structure": {"cell": {"a": 8.613, "c": 5.785}, "sites": [["Zr", "4d", "1/3", "2/3", 0], ["Zr", "6g", 0.2553, 0, 0.25], ["Ni", "2b", 0, 0, 0], ["Sb", "6g", 0.6115, 0, 0.25]], "relaxed_in": "r²SCAN", "starting_structure": "a calculated one from the Materials Project"}, "values": {"sites": {"Zr1": {"Vzz_1e21_V_per_m2": -1.03, "asymmetry": 0.0, "isotope": "91Zr", "quadrupole_coupling_size_MHz": 4.4, "highest_NQR_line_MHz": 1.32}, "Zr2": {"Vzz_1e21_V_per_m2": -2.7, "asymmetry": 0.42, "isotope": "91Zr", "quadrupole_coupling_size_MHz": 11.5, "highest_NQR_line_MHz": 3.34}, "Ni": {"Vzz_1e21_V_per_m2": 4.37, "asymmetry": 0.0, "isotope": "61Ni", "quadrupole_coupling_size_MHz": 17.1, "highest_NQR_line_MHz": 8.55}, "Sb": {"Vzz_1e21_V_per_m2": 5.87, "asymmetry": 0.88, "Vzz_axis": "along c", "isotope": "121Sb", "quadrupole_coupling_size_MHz": 77.1, "highest_NQR_line_MHz": 20.8}}}, "ground_state": {"method": "r²SCAN", "program": "our DFT code", "energy_above_hull_meV_per_atom": 0, "magnetic_order": "none"}, "notes_on_the_results": {"notes": ["By Löwdin's projections, Sb's p orbital along the axis of Vzz holds 1.20 electrons, and the two across it 1.25 each on average. These counts move charge from anions to cations, so they compare only between sites with like neighbours, and to about 0.03 electron. In our tests an imbalance of under 0.2 electron followed the gradient poorly.", "At Zr1, Zr2 and Ni, a coarser mesh of k-points may change the gradient by up to a quarter, or by 0.04 × 10²¹ V/m² where it is small.", "Where the asymmetry is near 1, Vzz's sign and axis say little."]}, "run_times": {"this_property": ["Our DFT code, r²SCAN single point with electric field gradients, 2 runs (18 atoms): 14 s (324 k-points) and 19 s (704 k-points) on 16 vCPUs (AMD EPYC).", "Our DFT code, r²SCAN single point (18 atoms, 324 k-points): 19 s on 16 vCPUs (AMD EPYC).", "Together these used 14 vCPU-minutes."]}}